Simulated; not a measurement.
{"formula": "KCN7", "space_group": "P2_1/c", "property": "electronic permittivity and Born charges", "method": {"name": "HSE06 perturbation theory, with the ions held, on the structure from r²SCAN", "program": "dft", "known_error": "In our tests of HSE06 on 19 crystals without moments, the electronic permittivity was typically 2% from the measured one, and at worst 35% too low."}, "notes": ["The indices and the reflectance, at normal incidence, hold well below the gap and above the vibrations, and the polarisability is by Clausius and Mossotti's relation. A single permittivity is a mean over directions, and the single index and the reflectance follow from the mean electronic permittivity. The principal indices are listed lowest first, and the birefringence is their spread.", "Tensors have x along a and y in the plane of a and b, and a Born tensor is that of the atom at its site's listed position, with a row for each direction of the field. An element's sites are numbered in the structure's order.", "The structure's stability wasn't tested in HSE06.", "The remaining notes are on the crystal's structure and ground state.", "The gap in r²SCAN is typically 20 to 30% too narrow, by our tests."], "structure": {"cell": {"a": 9.837, "b": 6.322, "c": 8.561, "beta": 95.66}, "sites": [["K", "4e", 0.1701, 0.233, 0.0749], ["C", "4e", 0.2828, 0.6874, 0.2598], ["N", "4e", 0.1141, 0.7239, 0.3905], ["N", "4e", 0.1613, 0.5875, 0.8616], ["N", "4e", 0.1896, 0.5756, 0.3271], ["N", "4e", 0.2696, 0.6046, 0.7779], ["N", "4e", 0.3795, 0.584, 0.1795], ["N", "4e", 0.4603, 0.2331, 0.956], ["N", "4e", 0.4595, 0.6926, 0.112]], "relaxed_in": "r²SCAN", "starting_structure": "a measured one from the Crystallography Open Database"}, "values": {"electronic_permittivity": 2.42, "refractive_index": 1.55, "principal_refractive_indices": [1.37, 1.527, 1.744], "birefringence": 0.375, "reflectance_below_the_gap": 0.047, "electronic_polarisability_Å3_per_formula_unit": 10.1, "electronic_permittivity_tensor": [[2.66, 0, -0.55], [0, 2.33, 0], [-0.55, 0, 2.26]], "born_charges_e": [{"site": "K", "mean": 1.29, "tensor": [[1.34, 0, -0.03], [0.04, 1.38, -0.01], [-0.16, 0, 1.14]]}, {"site": "C", "mean": 0.89, "tensor": [[1.3, -0.31, -0.72], [-0.14, 0.54, 0.12], [-0.71, 0.24, 0.84]]}, {"site": "N1", "mean": -0.24, "tensor": [[-0.58, -0.05, 0.06], [-0.27, 0.21, 0.21], [0.15, 0.06, -0.34]]}, {"site": "N2", "mean": -0.32, "tensor": [[-0.15, -0.28, -0.11], [-0.22, -0.52, 0.14], [-0.06, 0.21, -0.28]]}, {"site": "N3", "mean": -0.57, "tensor": [[-0.46, -0.2, 0.11], [0.24, -0.81, -0.18], [0.14, 0.11, -0.44]]}, {"site": "N4", "mean": -0.56, "tensor": [[-0.64, -0.1, 0.24], [0.26, -0.56, -0.19], [0.18, 0.05, -0.49]]}, {"site": "N5", "mean": -0.99, "tensor": [[-1.51, -0.6, 0.9], [-0.3, -0.58, 0.21], [0.87, 0.37, -0.89]]}, {"site": "N6", "mean": -0.64, "tensor": [[-1.05, -0.54, 0.65], [-0.3, -0.28, 0.18], [0.64, 0.37, -0.59]]}, {"site": "N7", "mean": 1.14, "tensor": [[1.75, 1.22, -1.09], [0.75, 0.62, -0.51], [-1.04, -0.85, 1.06]]}]}, "ground_state": {"method": "r²SCAN", "program": "dft", "energy_above_hull_meV_per_atom": 384, "magnetic_order": "none"}, "run_times": {"this_property": ["HSE06 single point (36 atoms, 8 k-points): 25 s on 16 vCPUs (Intel Xeon).", "HSE06 DFPT permittivity and Born charges with their ground state (36 atoms, 8 k-points, further k-points of its own for the field's response): 1.9 min on 32 vCPUs (Intel Xeon).", "Together these used 66 vCPU-minutes."]}}